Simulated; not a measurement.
{"formula": "C12H9ClN2O4S", "space_group": "Cc", "property": "spin–orbit splittings at the band edges", "method": {"name": "r²SCAN with spin–orbit coupling", "program": "dft", "known_error": "In our tests on 11 semiconductors with no atom heavier than tellurium, r²SCAN's split-off energies were typically 5% under the measured ones (in Carrier and Wei, arXiv:cond-mat/0403409), while its gaps are usually too narrow, and its spin splittings have had only one test against measurement (Sakano et al., arXiv:1205.3005)."}, "notes": ["The bands, and so the gap, were made self-consistent with spin–orbit coupling, with no atom moved.", "Coordinates of k are in the reciprocal axes of the conventional cell.", "The remaining notes are on the crystal's structure and ground state.", "In a crystal of molecules, the gap in r²SCAN+rVV10 was typically 35 to 45% narrower than by G₀W₀ in our tests."], "values": {"r²SCAN_gap_without_the_coupling_eV": 2.25, "r²SCAN_gap_with_the_coupling_eV": 2.25, "valence_top_at": "Γ", "conduction_bottom_at": "zone-boundary point k = (0.5, 0.5, −0.5)", "valence_spin_splitting_meV": 0, "valence_spin_splitting_coefficient_α_eV_Å": "under 0.05", "conduction_spin_splitting_meV": 0, "conduction_spin_splitting_coefficient_α_eV_Å": "under 0.05"}, "structure": {"cell": {"a": 4.984, "b": 12.88, "c": 19.222, "beta": 96.99}, "sites": [["C", "4a", 0, 0.0237, 0], ["C", "4a", 0.0129, 0.0391, 0.7583], ["C", "4a", 0.0449, 0.116, 0.966], ["C", "4a", 0.0923, 0.0437, 0.2198], ["C", "4a", 0.1324, 0.1359, 0.7515], ["C", "4a", 0.15, 0.0637, 0.4872], ["C", "4a", 0.2366, 0.1198, 0.9192], ["C", "4a", 0.2898, 0.0277, 0.176], ["C", "4a", 0.326, 0.1516, 0.7062], ["C", "4a", 0.3492, 0.0599, 0.4425], ["C", "4a", 0.3902, 0.0323, 0.908], ["C", "4a", 0.4071, 0.0685, 0.6679], ["H", "4a", 0.0409, 0.4639, 0.372], ["H", "4a", 0.0056, 0.1194, 0.2251], ["H", "4a", 0.0575, 0.4214, 0.1324], ["H", "4a", 0.3489, 0.4802, 0.5358], ["H", "4a", 0.3617, 0.4722, 0.2935], ["H", "4a", 0.414, 0.2272, 0.7004], ["H", "4a", 0.4646, 0.2282, 0.8724], ["H", "4a", 0.4693, 0.1279, 0.4344], ["H", "4a", 0.4307, 0.3152, 0.4759], ["O", "4a", 0.078, 0.3939, 0.6065], ["O", "4a", 0.1444, 0.334, 0.7833], ["O", "4a", 0.2582, 0.1992, 0.1411], ["O", "4a", 0.2927, 0.2788, 0.3266], ["N", "4a", 0.2705, 0.2141, 0.8819], ["N", "4a", 0.3811, 0.1173, 0.1384], ["S", "4a", 0.0639, 0.2359, 0.8096], ["Cl", "4a", 0.0848, 0.1793, 0.5282]], "relaxed_in": "r²SCAN+rVV10", "starting_structure": "a measured one from the Crystallography Open Database"}, "ground_state": {"method": "r²SCAN+rVV10", "program": "dft", "energy_above_hull_meV_per_atom": 394, "magnetic_order": "none"}, "notes_on_the_results": {"notes": ["Without the coupling, neither edge is a threefold level that lies clear of the other bands, so no split-off energy is given.", "Spins at the valence edge: the band's two branches lie within 1 meV of each other. Near Γ they have no splitting that is linear in k, or one with a coefficient under 0.05 eV Å.", "Spins at the conduction edge: the band's two branches lie within 1 meV of each other. Near the zone-boundary point k = (0.5, 0.5, −0.5) they have no splitting that is linear in k, or one with a coefficient under 0.05 eV Å.", "The remaining notes are on the crystal's structure and ground state.", "Its volume ends 7% smaller than in the measured structure from which it began. The calculation leaves out thermal and zero-point expansion."]}, "run_times": {"this_property": ["r²SCAN single point, 2 runs (58 atoms): 9 s (24 k-points) and 19 s (75 k-points) on 16 vCPUs (AMD EPYC).", "r²SCAN single point with band energies, 3 runs (58 atoms, 24 k-points): from 22 s (bands at 64 k-points) to 45 s (bands at 56 k-points) on 16 vCPUs, summing to 1.7 min.", "r²SCAN+SOC single point with band energies (58 atoms, 24 k-points, with a search for the band edges over many further k-points): 3.7 min on 16 vCPUs (Intel Xeon).", "Together these used 94 vCPU-minutes."]}}